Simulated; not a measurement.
{"formula": "Mg3BiN", "space_group": "Pm-3m", "property": "point defect", "of": {"defect": "Co on Mg's site"}, "method": {"name": "r²SCAN supercell at one k-point, searched from several starting structures in PBEsol, corrected for its size, and set against HSE06's band edges", "program": "VASP 6.6.1, with our DFT code for the band edges and the permittivity, and pydefect 0.10.1 for the correction", "known_error": "Twenty-nine levels of Ti to Cu, nearly all in tetrahedral semiconductors, were 0.2 eV from measured ones on average, but both in gaps of over 3.5 eV were 0.8 too high; formation energies were 0.5 eV off for Schottky and Frenkel pairs, nearly all in halides, and a like calculation of neutral oxygen vacancies was 0.8 eV off."}, "notes": ["Where Co has a partly filled d or f shell, its levels are less sure, since r²SCAN misplaces such a shell.", "N₂ is taken as no richer than at 1000 K and 1 bar, and all else is at 0 K.", "The remaining notes are on the crystal's structure and ground state.", "Without spin–orbit coupling, the gap in r²SCAN of a compound of Pb, Bi or Po can be far wider than the real one, as it is in PbTe and Bi₂Te₃.", "With spin–orbit coupling a gap in r²SCAN is usually too narrow, so it needn't be nearer the real one than the gap without."], "caution": "Some of these results are doubtful; see the notes after them.", "values": {"host_band_gap_eV": 1.26, "stable_charges": [1, 0, -1], "transition_levels": [{"charges": "+1/0", "above_valence_band_eV": 0.03, "below_conduction_band_eV": 1.23}, {"charges": "0/-1", "above_valence_band_eV": 0.84, "below_conduction_band_eV": 0.42}], "formation_energy_with_fermi_level_at_valence_band_top_eV": {"+2": 1.93, "+1": 1.54, "0": 1.57, "-1": 2.42}, "formation_energy_with_fermi_level_in_mid_gap_eV": 1.57, "growth_for_these_energies": {"favours_the_defect": "most", "chemical_potentials_from_elements_at_0_K_eV": {"Co": 0.0, "Mg": -0.58}, "in_equilibrium_with": ["elemental Bi", "elemental Co", "solid Mg₃N₂ from the Materials Project"]}, "unpaired_electrons": {"+1": 4, "0": 3, "-1": 2}, "capture_of_a_carrier": {"charge_before": -1, "captures": "hole", "zero_phonon_line_eV": 0.84, "relaxation_energy_eV": 0.27, "mean_phonon_energy_meV": 42, "huang_rhys_factor": 6.5, "classical_barrier_to_nonradiative_capture_eV": 0.3, "emission_peak_if_radiative_eV": 0.57, "emission_width_at_300_K_eV": 0.31}}, "structure": {"cell": {"a": 4.396}, "sites": [["Mg", "3c", 0, 0.5, 0.5], ["Bi", "1a", 0, 0, 0], ["N", "1b", 0.5, 0.5, 0.5]], "relaxed_in": "r²SCAN", "starting_structure": "a calculated one from the Open Quantum Materials Database"}, "ground_state": {"method": "r²SCAN", "program": "our DFT code", "energy_above_hull_meV_per_atom": 0, "magnetic_order": "none"}, "notes_on_the_results": {"notes": ["Charges from +3 to −3 were calculated, in a supercell of 50 atoms whose images lie 9.8 Å apart. There, at one mean-value k-point, away from Γ, VASP relaxed 37 defect structures with PBEsol, and then, with r²SCAN, the best at each charge that the defect held. A relaxation stops, often at its first step in the second functional, once it is predicted to gain under 4 meV more in the first or 8 meV in the second, and that gain is counted. One that runs out of steps may have up to 50 meV left. The size correction (after Kumagai and Oba) uses a static permittivity of 27.", "Aligned by the mean electrostatic potential, HSE06's valence-band top lies 0.27 eV below r²SCAN's, and its conduction-band bottom 0.08 eV below r²SCAN's, whose gap is 1.07 eV with the supercell's settings. These values leave out spin–orbit coupling, which narrows the ground state's gap by 0.41 eV. Unless it is said below, a deep level stays put while those edges move, so its depth changes by that edge's shift.", "At a charge of +1, with four unpaired electrons and 69% of the atoms' spin on one Co, it has 2 N at 2.02 Å and 4 Bi at 3.13 Å, where Mg had 2 N at 2.20 Å and 4 Bi at 3.11 Å. At a charge of 0, with three unpaired electrons and 83% of the atoms' spin on one Co, it has 2 N at 2.14 Å and 4 Bi at 3.10 Å, where Mg had 2 N at 2.20 Å and 4 Bi at 3.11 Å. At a charge of −1, with two unpaired electrons and 93% of the atoms' spin on one Co, it has 2 N at 2.29 Å and 4 Bi at 3.05 to 3.13 Å, where Mg had 2 N at 2.20 Å and 4 Bi at 3.11 Å.", "At a charge of −1 the defect can capture a hole from the valence-band top, which frees 0.84 eV. The atoms then move, by 1.4 amu^½ Å in mass-weighted distance, and give 0.27 eV to phonons, so the emission peaks at 0.57 eV. Of that relaxation, 0.10 eV is the correction for the cell's size, mostly for the ions' polarisation beyond it. The motion and its forces are only those within the cell. By the forces that set off that motion, the phonons' mean energy is 42 meV, and so the Huang–Rhys factor is 6.5. That makes the band 0.25 eV wide at half its height in the cold, and 0.31 eV at 300 K. The two states' parabolas cross 0.30 eV up, which is the classical barrier to capture without light. Any error in HSE06's gap passes into these energies. Stiff modes rule the phonons' mean energy, so the Huang–Rhys factor is a lower bound. This isn't the light of a transition within Co's own d or f shells, which wasn't calculated. In our tests in GaN, this method's emission peaks were 0.15 to 0.9 eV too low.", "With the Fermi level at the valence-band top, the formation energy is 2.62 eV at a charge of +3 and 7.40 eV at −3. By these runs those charges are never stable, and in a larger cell the defect may not keep them.", "At a charge of +2, where it isn't stable, the last carriers may be the band's own, which only so small a cell holds near the defect. The level (+1/0) lies inside r²SCAN's own valence band, and would leave the gap if it moved with that edge to HSE06's. The level (+1/0) lies so near the valence-band top that the charge +1 may not be stable. Only the nearest neighbours are listed, so longer bonds may be left out."]}, "run_times": {"this_property": ["Our DFT code, r²SCAN single point (5 atoms, 108 k-points): 5 s on 4 vCPUs (AMD EPYC).", "Our DFT code, HSE06 single point with band energies (5 atoms, 256 k-points, bands at 3 k-points): 24 s on 16 vCPUs (Intel Xeon).", "Our DFT code, r²SCAN single point with band energies (5 atoms, 256 k-points, bands at 4 k-points): 8 s on 4 vCPUs (Intel Xeon).", "Our DFT code, r²SCAN DFPT Γ-point phonons, permittivity and Born charges with their ground state (5 atoms, 256 k-points, 2,048-point k-mesh for the density and further k-points of its own for the field's response): 2.0 min on 4 vCPUs (Intel Xeon).", "pydefect, finite-size charge corrections, 43 runs: 1 to 3 s each on 4 vCPUs, summing to 88 s.", "Its runs, timed or not, include those on the perfect crystal, and any on an element, but not those behind its hull of competing phases."]}}